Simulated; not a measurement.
{"material": "amorphous SiO₂/largely crystalline HfO₂ with an oxide layer of Pr, at 10.9×10¹⁴ cations/cm²", "family": "thinner and thicker dipole layers between amorphous silica and largely crystalline hafnia", "design": {"dopant": "Pr", "codopant": null, "share": 50, "cations": 12}, "added_cations_1e14_per_cm2": {"Pr": 10.88}, "method": "Learned potentials made this structure. NEP89 quenched the two films, and PET-MAD relaxed them, and then, with every mass set to 25 u, melted the middle of the stack at 5000 K, held it at 3200 K for 4.5 ps, cooled it to 1400 K in 9 ps and then to 100 K, and relaxed it. r²SCAN in our DFT code at 500 eV (PAW, Γ point, dipole correction) then relaxed it for up to 12 steps, towards 0.12 eV/Å. Atoms tagged 0 stayed where the potentials put them, and those tagged 2 moved as one body. The undoped stacks' and crystalline oxides' values were calculated beforehand in our DFT code, with the same PAW files. A threshold shift is the vacuum step of a blank, which is the same stack with a layer of HfO₂, less this stack's. The learned potential is poor for open 4f shells, so it melted La in place of Pr, and only the DFT relaxation tells the two apart. There Pr is trivalent, with its 4f electrons held in the core, so their levels are left out of the gap. The blank's layer has as many cations as this one. What HSE06 adds to the blank is taken from a blank with eight. No cell was tested for whether bonds still join the silica to the hafnia.", "check_against_measurements": "At this dose the method failed its check. With La, Al and Y, mean shifts from the blank were 0.37 V off, where predicting no shift gives 0.29, though the three came out in the measured order. From the stack with no layer, which wasn't the check's zero, they were 0.20 V off. The measured values were interpolated or scaled from other doses, and the other elements and quantities are unchecked at this one. No measured shift was compared for Pr.", "limits": "There is no silicon channel, gate metal or fixed charge, and the layer was put at the interface by hand. The potentials have no explicit long-range electrostatics. PET-MAD's energies favour large dipoles more than r²SCAN's do, so it probably exaggerates differences between layers. The slab's free faces can set its gap. The melt's height is fixed by an assumed volume for each oxide, which the added thickness mostly repeats.", "note": "This is one small glass. Its step scatters from glass to glass by 0.6 to 1.2 V, depending on the layer, so only the mean of many is a prediction. A state's shares are as our DFT code divides it among the atoms, and another division would give other shares.", "caution": "Some of these results are doubtful; see the notes after them.", "zero_of_the_shifts": "The blank only adds HfO₂ to HfO₂, which should shift nothing, yet its vacuum step lies 0.41 ± 0.05 V from that of the stack with no layer, for an unknown cause. So the zero of these shifts is unsure by about that much, and those from the blank were mostly more negative than the measured ones.", "threshold_shift_of_all_cells_V": {"mean": -0.858, "standard_error": 0.08, "cells": 127, "mean_from_the_stack_with_no_layer": -0.445}, "r2SCAN": {"vacuum_step_hafnia_less_silica_eV": -0.649, "slab_gap_eV": 4.157, "highest_filled_state_shares": {"O": 0.94, "Si": 0.0, "Hf": 0.05, "Pr": 0.01}, "lowest_empty_state_shares": {"O": 0.63, "Si": 0.18, "Hf": 0.02, "Pr": 0.16}, "threshold_shift_V": -0.419, "largest_force_left_eV_per_angstrom": 0.072, "dopants": {"Pr": {"effective_coordination_number": 5.28, "oxygen_bond_angstrom": 2.399, "share_of_its_oxygens_on_Si": 0.37, "share_of_its_oxygens_on_Hf": 0.59}}, "Si_O_Si_bridges": 41, "oxygens_on_one_Si": 14, "O_O_bonds": 0}, "structure_from_the_learned_potentials": {"cell_angstrom": [10.5, 10.5, 31.0], "elements": "O O Si O Si O Si O O O O Si O Si O O Si O O O O O O Si O O O O Si O O O Si Si Si O O Si O O Si O Si O O Si Si O O Si O Si Si O Si Si O O O O O O O O O O O Si O O Si Si Hf O O Hf O Hf Hf O O O O O O Hf O Hf O O O O O Hf Hf O Hf Hf O O Hf Hf O O Hf Hf Hf O O Hf O Hf O O O O O O Hf Hf O O O Hf O Hf O O O O O O O O O O O O Hf O O O Hf Hf Pr O Pr O O O O O Pr O Pr Pr Pr O O O O Pr O O O O Pr Pr Pr O Pr O Pr O", "tags": "111000110001001010101111110011110111101001001100010100001011100110110101222222112212222211212222122111211211212111222212121211211121111121121121111111111111111111111111111111", "positions_angstrom": [[6.702, 2.5, 10.193], [3.535, 6.342, 9.535], [2.317, 0.346, 14.44], [10.055, 2.446, 9.002], [4.059, 4.326, 6.052], [10.076, 6.903, 7.844], [3.882, 6.629, 12.71], [3.674, 0.949, 13.875], [9.13, 8.247, 5.965], [6.52, 6.773, 7.807], [8.006, 0.011, 5.897], [3.871, 7.902, 10.006], [5.602, 4.932, 5.986], [1.937, 6.441, 5.744], [1.235, 7.558, 9.799], [5.473, 0.71, 6.635], [6.545, 5.507, 12.114], [7.048, 4.171, 8.039], [6.928, 7.085, 12.183], [9.766, 10.467, 7.75], [8.968, 0.462, 10.249], [5.46, 8.039, 9.778], [6.57, 0.263, 11.518], [3.155, 0.514, 9.38], [4.768, 4.082, 9.67], [2.35, 4.357, 15.05], [3.003, 5.303, 5.206], [2.064, 6.485, 7.369], [8.223, 0.148, 11.642], [7.302, 4.65, 13.233], [2.077, 3.866, 9.511], [4.928, 5.453, 12.274], [3.913, 1.186, 6.479], [8.288, 7.608, 11.449], [6.38, 3.951, 9.535], [3.651, 7.871, 11.64], [5.232, 2.393, 12.414], [9.46, 9.825, 6.26], [7.033, 4.986, 10.63], [7.665, 1.368, 8.092], [1.809, 9.397, 6.002], [8.042, 7.808, 9.848], [6.841, 5.403, 6.984], [6.835, 9.361, 8.011], [1.746, 9.431, 13.864], [1.019, 2.642, 9.921], [6.793, 7.977, 8.866], [0.389, 10.054, 5.476], [3.007, 0.001, 5.769], [5.662, 1.6, 11.095], [3.948, 2.685, 5.76], [3.401, 4.766, 9.087], [1.074, 7.456, 8.205], [0.328, 6.162, 5.439], [9.141, 1.09, 8.766], [9.542, 6.713, 6.317], [3.553, 4.215, 18.482], [3.537, 4.511, 7.533], [4.405, 1.085, 10.234], [8.566, 1.235, 12.781], [0.707, 3.033, 11.469], [3.166, 1.264, 7.924], [1.465, 8.93, 7.564], [1.258, 1.568, 14.38], [3.284, 9.374, 9.492], [2.218, 7.992, 5.24], [9.473, 6.586, 11.762], [4.013, 9.989, 16.843], [8.254, 5.712, 6.204], [1.768, 1.167, 9.975], [6.946, 0.243, 7.141], [5.494, 7.909, 15.216], [9.799, 8.81, 25.356], [2.795, 2.312, 23.788], [8.044, 4.716, 25.783], [8.048, 0.902, 24.268], [9.793, 2.314, 23.785], [4.546, 0.902, 24.271], [6.313, 2.401, 21.544], [7.914, 9.951, 18.322], [2.796, 7.56, 23.771], [1.047, 9.954, 25.788], [6.243, 6.678, 15.962], [8.05, 9.958, 25.789], [9.797, 5.033, 23.969], [6.298, 8.811, 25.36], [6.296, 10.287, 23.979], [1.049, 6.148, 24.251], [0.586, 8.739, 17.736], [7.692, 8.679, 21.36], [4.544, 9.958, 25.794], [6.561, 9.036, 14.831], [9.802, 7.56, 23.769], [2.798, 3.566, 25.369], [6.296, 3.569, 25.364], [8.045, 2.272, 25.74], [2.883, 2.498, 21.751], [9.795, 3.567, 25.367], [9.798, 10.287, 23.973], [8.062, 6.286, 22.142], [4.254, 10.402, 20.386], [1.615, 3.379, 18.92], [4.548, 2.27, 25.745], [4.467, 1.064, 22.102], [6.297, 7.28, 21.616], [1.047, 0.901, 24.267], [0.562, 5.437, 15.622], [9.895, 3.972, 14.675], [1.047, 7.512, 25.727], [9.609, 7.606, 21.582], [1.047, 4.71, 25.785], [4.42, 4.894, 20.257], [2.475, 9.421, 20.846], [4.883, 8.726, 21.261], [6.297, 5.034, 23.963], [8.05, 7.518, 25.722], [6.292, 2.313, 23.784], [2.799, 5.031, 23.971], [2.949, 7.635, 21.596], [8.048, 6.151, 24.249], [4.49, 6.276, 22.137], [4.548, 4.715, 25.785], [2.444, 4.142, 20.765], [2.797, 8.809, 25.359], [1.051, 1.523, 22.095], [1.049, 8.576, 15.703], [1.043, 2.267, 25.742], [4.677, 3.6, 21.861], [0.931, 4.676, 17.568], [8.023, 1.031, 22.1], [6.299, 7.564, 23.77], [2.889, 1.583, 19.943], [10.002, 9.32, 20.667], [6.095, 6.145, 19.982], [9.374, 6.244, 16.561], [6.192, 0.793, 20.116], [4.551, 7.517, 25.722], [0.365, 7.126, 14.452], [8.132, 10.302, 20.278], [2.797, 10.285, 23.975], [9.533, 6.712, 19.803], [9.883, 9.747, 15.64], [4.548, 6.15, 24.25], [9.716, 2.371, 21.561], [9.938, 1.672, 16.004], [1.046, 6.9, 21.919], [7.63, 4.644, 15.711], [0.931, 1.846, 17.843], [8.012, 3.511, 21.546], [2.459, 5.905, 12.763], [5.542, 3.751, 16.238], [8.648, 9.112, 12.036], [6.151, 0.89, 14.232], [3.17, 6.644, 19.884], [6.336, 2.103, 17.775], [3.955, 5.302, 16.497], [0.994, 10.491, 19.317], [4.464, 7.274, 14.089], [2.537, 10.261, 16.053], [10.474, 3.662, 20.166], [8.149, 3.531, 17.683], [8.336, 8.436, 16.727], [9.478, 1.251, 19.934], [7.672, 1.893, 15.552], [1.938, 6.852, 16.47], [6.012, 3.473, 19.746], [1.08, 6.747, 18.764], [9.2, 3.474, 12.499], [0.954, 7.7, 12.119], [4.433, 8.49, 16.338], [8.203, 4.802, 19.62], [5.081, 0.579, 16.381], [2.787, 3.212, 13.186], [3.79, 9.982, 18.426]]}, "structure_after_r2SCAN": {"cell_angstrom": [10.5, 10.5, 31.0], "elements": "O O Si O Si O Si O O O O Si O Si O O Si O O O O O O Si O O O O Si O O O Si Si Si O O Si O O Si O Si O O Si Si O O Si O Si Si O Si Si O O O O O O O O O O O Si O O Si Si Hf O O Hf O Hf Hf O O O O O O Hf O Hf O O O O O Hf Hf O Hf Hf O O Hf Hf O O Hf Hf Hf O O Hf O Hf O O O O O O Hf Hf O O O Hf O Hf O O O O O O O O O O O O Hf O O O Hf Hf Pr O Pr O O O O O Pr O Pr Pr Pr O O O O Pr O O O O Pr Pr Pr O Pr O Pr O", "tags": "111000110001001010101111110011110111101001001100010100001011100110110101222222112212222211212222122111211211212111222212121211211121111121121121111111111111111111111111111111", "positions_angstrom": [[6.753, 2.563, 10.308], [3.56, 6.323, 9.499], [1.938, 0.129, 14.191], [10.055, 2.446, 9.002], [4.059, 4.326, 6.052], [10.076, 6.903, 7.844], [3.715, 6.438, 12.551], [3.33, 0.67, 13.636], [9.13, 8.247, 5.965], [6.52, 6.773, 7.807], [8.006, 0.011, 5.897], [3.84, 7.893, 9.994], [5.602, 4.932, 5.986], [1.937, 6.441, 5.744], [1.272, 7.539, 9.772], [5.473, 0.71, 6.635], [6.465, 5.568, 12.008], [7.048, 4.171, 8.039], [6.846, 7.141, 12.129], [9.766, 10.467, 7.75], [8.953, 0.475, 10.252], [5.438, 8.038, 9.764], [6.604, 0.275, 11.567], [3.191, 0.522, 9.383], [4.761, 4.011, 9.632], [1.894, 4.288, 14.966], [3.003, 5.303, 5.206], [2.064, 6.485, 7.369], [8.263, 0.144, 11.681], [7.134, 4.656, 13.122], [2.056, 3.884, 9.494], [4.861, 5.432, 12.043], [3.913, 1.186, 6.479], [8.239, 7.609, 11.428], [6.373, 3.957, 9.528], [3.543, 7.793, 11.616], [5.066, 2.263, 12.41], [9.46, 9.825, 6.26], [7.017, 5.068, 10.535], [7.665, 1.368, 8.092], [1.809, 9.397, 6.002], [8.047, 7.855, 9.828], [6.841, 5.403, 6.984], [6.835, 9.361, 8.011], [1.312, 9.248, 13.616], [1.019, 2.659, 9.927], [6.793, 7.977, 8.866], [0.389, 10.054, 5.476], [3.007, 0.001, 5.769], [5.672, 1.583, 11.103], [3.948, 2.685, 5.76], [3.402, 4.752, 9.088], [1.074, 7.456, 8.205], [0.328, 6.162, 5.439], [9.141, 1.09, 8.766], [9.542, 6.713, 6.317], [2.773, 3.866, 18.279], [3.537, 4.511, 7.533], [4.54, 1.045, 10.1], [8.648, 1.233, 12.799], [0.652, 3.054, 11.455], [3.166, 1.264, 7.924], [1.465, 8.93, 7.564], [0.97, 1.42, 14.139], [3.27, 9.385, 9.507], [2.218, 7.992, 5.24], [9.34, 6.481, 11.663], [3.468, 9.76, 16.653], [8.254, 5.712, 6.204], [1.842, 1.222, 10.023], [6.946, 0.243, 7.141], [5.062, 7.679, 15.155], [8.841, 8.474, 25.121], [1.837, 1.977, 23.552], [7.086, 4.381, 25.548], [7.089, 0.567, 24.032], [8.835, 1.979, 23.549], [3.588, 0.567, 24.036], [5.4, 2.074, 21.342], [7.05, 9.633, 18.093], [1.837, 7.225, 23.536], [0.089, 9.619, 25.553], [5.825, 6.512, 15.97], [7.092, 9.623, 25.553], [8.839, 4.698, 23.733], [5.339, 8.476, 25.125], [5.337, 9.952, 23.743], [0.09, 5.813, 24.016], [-0.242, 8.569, 17.494], [6.727, 8.376, 21.089], [3.585, 9.622, 25.558], [6.096, 8.82, 14.715], [8.844, 7.225, 23.533], [1.839, 3.23, 25.134], [5.338, 3.234, 25.129], [7.086, 1.937, 25.505], [1.946, 2.166, 21.526], [8.837, 3.231, 25.131], [8.84, 9.952, 23.737], [7.116, 5.997, 21.895], [3.328, 10.091, 20.153], [0.768, 3.106, 18.686], [3.59, 1.935, 25.509], [3.513, 0.735, 21.876], [5.337, 7.005, 21.397], [0.089, 0.566, 24.031], [0.072, 5.256, 15.467], [9.464, 3.764, 14.509], [0.089, 7.177, 25.491], [8.66, 7.359, 21.34], [0.089, 4.375, 25.549], [3.53, 4.561, 20.088], [1.534, 9.041, 20.435], [3.903, 8.44, 21.12], [5.339, 4.698, 23.728], [7.092, 7.183, 25.487], [5.334, 1.978, 23.548], [1.84, 4.695, 23.735], [2.014, 7.326, 21.349], [7.089, 5.816, 24.014], [3.546, 5.946, 21.908], [3.59, 4.38, 25.549], [1.553, 3.822, 20.541], [1.838, 8.474, 25.123], [0.108, 1.166, 21.845], [0.521, 8.399, 15.522], [0.084, 1.932, 25.506], [3.742, 3.254, 21.669], [0.215, 4.494, 17.412], [7.074, 0.694, 21.876], [5.341, 7.228, 23.535], [1.941, 1.243, 19.72], [9.053, 9.094, 20.49], [5.153, 5.875, 19.761], [8.864, 6.109, 16.268], [5.258, 0.511, 19.873], [3.592, 7.182, 25.487], [0.076, 6.901, 14.236], [7.173, 10.005, 20.026], [1.839, 9.95, 23.74], [8.598, 6.51, 19.546], [9.368, 9.544, 15.274], [3.589, 5.814, 24.014], [8.789, 2.053, 21.325], [9.455, 1.417, 15.501], [0.095, 6.63, 21.63], [7.108, 4.435, 15.581], [0.09, 1.601, 17.558], [7.104, 3.187, 21.447], [2.334, 5.642, 12.495], [4.899, 3.584, 15.963], [8.66, 9.089, 12.025], [5.7, 0.634, 14.156], [2.269, 6.309, 19.661], [5.673, 1.973, 17.588], [3.395, 5.188, 16.503], [0.013, 10.286, 19.122], [4.114, 6.95, 14.033], [2.033, 10.029, 15.803], [9.599, 3.339, 19.979], [7.342, 3.529, 17.626], [7.837, 8.237, 16.518], [8.48, 0.998, 19.667], [7.144, 1.766, 15.466], [1.354, 6.715, 16.43], [5.166, 3.2, 19.599], [0.2, 6.546, 18.574], [8.99, 3.505, 12.289], [0.861, 7.486, 12.057], [3.922, 8.265, 16.176], [7.29, 4.588, 19.62], [4.517, 0.373, 16.208], [2.527, 3.045, 13.189], [3.11, 9.716, 18.191]]}, "notes_on_the_results": {"known_limit": "Where our DFT code holds a lanthanide's 4f shell in the core, it uses pslibrary's PAW files with an added f projector. That projector was set by agreement with VASP, so a repeat in VASP isn't wholly independent. "}, "run_times": ["melt and quench of 2 cells with the learned potential PET-MAD, 64 runs (174 atoms): 2,315 to 6,805 s each on 4 vCPUs (AMD EPYC, Intel Xeon).", "r²SCAN relaxation in our DFT code, 128 runs (174 atoms): 188 to 1,014 s each on 16 vCPUs (AMD EPYC, Intel Xeon).", "HSE06 single point in our DFT code, 4 runs (174 atoms): 614 to 946 s each on 16 vCPUs (AMD EPYC, Intel Xeon)."]}